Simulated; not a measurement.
{"formula": "Ti3CrCo2", "space_group": "Cmmm", "property": "magnetic ordering temperature, exchange couplings and magnons", "method": {"name": "r²SCAN linear response, with a classical Monte Carlo", "program": "The DFT code and UppASD 6.0.2"}, "notes": ["The spins are turned slightly, with all the electrons free to relax, and the energy is mapped on E = −Σ J e·e over pairs of unit vectors, so a positive J favours parallel spins.", "The Curie–Weiss temperature is much rougher than an ordering temperature, and can have the wrong sign where couplings compete.", "A coupling's neighbours are the number of such pairs that an atom of its first site has, on average.", "An element's sites are numbered as they come in the structure.", "The remaining notes are on the crystal's structure and ground state.", "r²SCAN puts the magnetic metals Cr, Fe and Co too low in energy beside many of their compounds, so one that has been made can seem unstable, most of all where that element is among its competing phases.", "r²SCAN can give a metal moments that are too large, or that the real one lacks, and can choose the wrong order."], "caution": "Some of these results are doubtful; see the notes after them.", "structure": {"cell": {"a": 4.271, "b": 12.812, "c": 2.973}, "sites": [["Ti", "2a", 0, 0, 0], ["Ti", "4i", 0, 0.3323, 0], ["Cr", "2c", 0.5, 0, 0.5], ["Co", "4j", 0, 0.1662, 0.5]], "relaxed_in": "r²SCAN", "starting_structure": "a calculated one from the Alexandria database"}, "values": {"curie_temperature_K": 524, "mean_field_temperature_K": 669, "curie_weiss_temperature_K": 668, "model_keeps_the_order": true, "magnon_bandwidth_meV": 632, "spin_wave_stiffness_meV_Å2": 1360, "exchange_stiffness_pJ_per_m": 15, "mean_spins_with_what_they_induce_μB": {"Cr": 1.03, "Co": 1.16}, "chief_couplings": [{"pair": "Cr–Cr", "distance_Å": 2.97, "neighbours": 2, "J_meV": 54.2}, {"pair": "Co–Co", "distance_Å": 2.97, "neighbours": 2, "J_meV": 24.1}, {"pair": "Co–Co", "distance_Å": 3.03, "neighbours": 2, "J_meV": 26.8}, {"pair": "Co–Co", "distance_Å": 5.95, "neighbours": 2, "J_meV": 7.3}, {"pair": "Co–Co", "distance_Å": 6.03, "neighbours": 2, "J_meV": 11.1}, {"pair": "Cr–Co", "distance_Å": 3.02, "neighbours": 4, "J_meV": 11.4}, {"pair": "Cr–Co", "distance_Å": 5.21, "neighbours": 4, "J_meV": -5.7}]}, "ground_state": {"method": "r²SCAN", "program": "dft", "energy_above_hull_meV_per_atom": 52, "magnetic_order": "ferromagnetic"}, "notes_on_the_results": {"notes": ["In this calculation it is a metal. The moments on Ti1 (0.51 μB) and Ti2 (0.57 μB) count as induced, and not as spins. Induced moments are by Hirshfeld's partitioning. The spins of Co are given the atoms' own moments, by Hirshfeld's partitioning, since the DFT code's figure for the moment that turns with each is much smaller, or of the other sign. The magnons depend on that choice, and are rough.", "All of one atom's couplings add up to: Cr +174, Co +172 meV. The model fades them out between 12 and 24 Å, and each sum is of the faded ones, though the chief couplings are given whole.", "In the model this order is stable against every small turn, so no spiral, canting or other order lies lower.", "Moments this small change their size as they turn, which the model leaves out, so the temperatures may be wrong by a factor of two or more.", "The magnons are from linear spin-wave theory without anisotropy. Their stiffness is the geometric mean of three principal values that run from 1100 to 1700 meV Å². The stiffness is for the crystal's own net moment, which is 0.65 times the sum of the model's spins. The higher magnons would be broadened by the electrons' spin flips. The model holds these small moments at a fixed size, so its magnons may be far off.", "The response is on a k-mesh of 1,120 points, with a smearing of 0.1 eV.", "A metal's distant couplings converge slowly. In our test on 142 metals of up to 16 atoms, by the force theorem, a k-mesh 1.5 times as fine, with the couplings faded out by 36 Å, changed the mean-field temperature by a median 1%. It changed those stiffnesses and magnon speeds that we would give as values by a median 3%, and one in ten by over 14%, and it reversed the order's stability against small turns in 9 of the metals."]}, "run_times": {"this_property": ["r²SCAN single point (6 atoms, 200 k-points, spin-polarised, light settings): 11 s on 4 vCPUs (AMD EPYC).", "r²SCAN single point with exchange couplings (6 atoms, 1,120 k-points, spin-polarised): 13 min on 4 vCPUs (Intel Xeon).", "UppASD, classical Heisenberg Monte Carlo temperature scan with the model's ground state and spin waves (3 spins and 3,168 couplings per cell, supercells of some thousands of spins): 6.8 min on 4 vCPUs (Intel Xeon).", "Together these used 82 vCPU-minutes."]}}